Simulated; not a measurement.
{"formula": "BaMgF4", "space_group": "Cmc2_1", "property": "the electronic and static permittivities, Born charges and optical vibrations at Γ", "method": {"name": "the dielectric response, starting from the crystal as relaxed in r²SCAN+rVV10", "program": "our DFT code", "run_in": "r²SCAN+rVV10", "as_run": ["Our DFT code calculated the response to a field by perturbation theory in r²SCAN, and the vibrations at Γ from displacements in r²SCAN+rVV10, for the relaxed crystal."], "by_quantity": ["birefringence: r²SCAN, of the electrons alone, at long wavelengths; in size", "electronic permittivity: r²SCAN", "refractive index: r²SCAN, of the electrons alone, at long wavelengths"], "in_general": "Perturbation theory gives the electronic permittivity and, except in most magnets, the Born charges. Where it can't take the ground state's functional, another stands in. Harmonic vibrations give the ions' part. Against measurements, r²SCAN's electronic permittivity was typically 5% off (HSE06's 2%), at worst 31% high or 66% low, and the top frequency 3%. Across 120 crystals, r²SCAN's static permittivity was typically 4% off below 20, and 21% above. Our DFT code gives the electrons' response and force constants. A repeat uses VASP. Our own scripts take slopes where runs give only forces or Berry phases, impose symmetry and sum rules, find the modes, and apply Gonze and Lee's formulas."}, "notes": ["Our DFT code calculated the response to a field by perturbation theory in r²SCAN, and the vibrations at Γ from displacements in r²SCAN+rVV10, for the relaxed crystal."], "structure": {"cell": {"a": 4.119, "b": 14.307, "c": 5.776}, "sites": [["Ba", "4a", 0, 0.1462, 0], ["Mg", "4a", 0, 0.4126, 0.0328], ["F", "4a", 0, 0.0795, 0.5387], ["F", "4a", 0, 0.3033, 0.2354], ["F", "4a", 0, 0.3298, 0.7698], ["F", "4a", 0, 0.477, 0.3386]], "relaxed_in": "r²SCAN+rVV10", "starting_structure": "a measured one from the Crystallography Open Database"}, "values": {"electronic_permittivity": "2.25 (in r²SCAN)", "static_permittivity": 9.9, "refractive_index": "1.499 (in r²SCAN)", "birefringence": "0.027 (in r²SCAN)", "lowest_optical_vibration_at_Γ_in_cm⁻¹": 61, "highest_vibration_at_Γ_without_the_longitudinal_shift_in_cm⁻¹": 530, "highest_vibration_at_Γ_with_the_longitudinal_shift_in_cm⁻¹": 585}, "notes_on_the_results": {"notes": ["Electronic permittivity ε∞, with the ions held: 2.28 along a, 2.20 along b and 2.26 along c, with a mean of 2.25. Well below the gap and above the vibrations, the mean gives a refractive index of 1.499, and the birefringence is 0.027.", "Born charges in e, as means over directions: Ba +2.64 (principal values +2.35, +2.72 and +2.84), Mg +2.01, F1 −1.13 (principal values −1.28, −1.19 and −0.93), F2 −1.20 (principal values −1.41, −1.21 and −0.99), F3 −1.19 (principal values −1.30, −1.27 and −1.00), F4 −1.12. For a shift and a field along c they are +2.64, +2.07, −1.16, −1.18, −1.27 and −1.09.", "Static permittivity, with the ions free and the cell held: 7.98 along a, 13.4 along b and 8.31 along c, with a mean of 9.90. Of the 7.66 that the ions add to the mean, 2.52 comes from the vibration at 61 cm⁻¹ (kinetic energy 60% Ba and 35% F), 0.85 from that at 261 cm⁻¹ (57% Mg and 43% F) and 0.74 from that at 161 cm⁻¹ (67% F and 24% Ba). The polar vibrations' mean frequency, weighted by what each adds and taken over inverse squares, is 91 cm⁻¹.", "Optical vibrations at Γ, without the longitudinal shift, run from 61 to 530 cm⁻¹, and number 33. The lowest one's kinetic energy is 60% Ba and 35% F, and the highest one's 67% F and 33% Mg. With the field that a long polar wave brings, the highest frequency in any direction is 585 cm⁻¹, and that vibration's kinetic energy is 51% Mg and 48% F."]}, "run_times": {"this_calculation": ["Our DFT code, r²SCAN+rVV10 finite-difference Γ-point phonons with their ground state (12 atoms, 48 k-points): 15 min on 16 vCPUs (AMD EPYC).", "Our DFT code, r²SCAN DFPT permittivity and Born charges with their ground state (12 atoms, 48 k-points): 22 s on 16 vCPUs (AMD EPYC).", "Together these used 4.1 vCPU-hours."]}}